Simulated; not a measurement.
{"film": "amorphous In–Ga oxide (In:Ga = 1:5)", "defect": "an oxygen vacancy", "method": "Plane-wave PAW DFT in VASP 6.6.1, with the potentials In_d, Ga_d_GW, Zn, O and H, at 450 eV, in a periodic amorphous cell of about 72 metal atoms, made self-consistent at the one k-point (¼, ¼, ¼). Each run begins with a rough one in PBEsol, which in a charged cell gives a BRMIX warning, as it starts from neutral atoms. Every run is a single point at a structure that r²SCAN relaxed in our DFT code, in a cell that a learned potential had quenched. A defect's structure is a minimum from a search about one site. It needn't be the lowest there, nor its charge the stable one. The cell has one defect for about 100 O, and a uniform background cancels any charge. Its O are matched to the perfect film's by the least movement, which also names any vacant site, and a distance from the defect is from the nearest of that site and its H. r²SCAN and LAK are meta-GGAs, and HSE06 is a screened hybrid. A shift is a core electron's binding energy, as XPS sees it, less its element's mean in the perfect cell. An initial-state shift has no hole, and is that of the depth of r²SCAN's 1s level, for the metals too. A shift with the hole comes from the cost in total energy of taking an electron from one atom's O 1s, In 3d, Ga 2p or Zn 2p shell and out of the cell, while the valence electrons relax, without spin, and the atoms and the other core electrons are held. That cost less the 1s level's depth is set against its mean over eight O, or two atoms of that metal, drawn at random from the perfect cell, and the difference is added to the initial-state shift. A defect's cell is aligned with the perfect one on the levels of the half of the atoms that lie furthest from the defect. The atoms described are any hydroxyl's O, the nearest metal to any H on metal and, where electrons are trapped, the nearby metal or pair of metals whose spheres gain most s electrons in r²SCAN. Beside an H, those must also match the metals that hold the electrons in our DFT code. If that leaves no O or no metal, the most changed one is added, which is that within 4 Å whose 1s level the defect moves most, up or down. In, Ga and Zn count as bonded to O within 2.65, 2.35 and 2.5 Å, and to H within 2.45, 2.2 and 2.25, and H to O within 1.3.", "film's_making": "The film is modelled by 8 cubic, periodic and stoichiometric cells of 180 atoms, with no surface and no hydrogen of their own. A learned potential cooled each from a melt, at 10 K/ps from 1,900 to 700 K, at no pressure. r²SCAN relaxed the cells to zero pressure, though a cube keeps a shear stress of about 1 GPa, and aged them: it put a vacancy (neutral, and +2) or a proton at each O, or a hydride beside each metal atom, relaxed, undid that and relaxed again, and kept any form that was over 0.04 eV lower with no O–O or metal–metal bond. A wider search can still find lower ones. A sputtered or ALD film isn't made so, and its structure may differ.", "known_errors": "An initial-state shift can have the wrong sign beside a defect: in our first 450 or so defects, r²SCAN's hole added 0.4 to 1.0 eV at a hydroxyl, and took 0.3 to 1.0 eV from a metal with trapped electrons, 0.2 ± 0.1 from a hydride's metal and 0.1 ± 0.2 from an O beside a vacancy. Beside a charged defect that was alone, with no free carriers, the shifts would be roughly 0.2 eV higher for each positive charge and lower for each negative one, which can be 100% of them, and that isn't added. The few drawn atoms leave the zero of the shifts with a hole unsure by about 0.04 eV, or 8% of a shift of 0.5 eV. In five defects' cells, a cutoff of 600 eV or four k-points moved r²SCAN's shifts by at most 0.01 eV, or 2% of their mean size. Between gases, such shifts were within about 5% of those of PySCF with all electrons, though each metal had only two or three gases. No larger cell was tried, and no second code has repeated a film.", "lab_check": "Against hydroxyls' measured O 1s shifts in eight crystalline hydroxides and oxyhydroxides, r²SCAN's were 14% (0.16 eV) off on average, mostly too small, which passes our bar of 25%. LAK's and HSE06's were 12% off. In amorphous InGaZnO₄, ZnGa₂O₄ and ZnAl₂O₄, seven separations of O 1s from a metal's line, less the same in that metal's own oxide, were 92% (0.23 eV) off in r²SCAN, which misses that bar, though the sources themselves scatter by 0.1 to 0.3 eV. The shifts of metal–metal bonds in GaSe and InSe had the right sign and were 33% too small, but are too few for a test. No shift at a vacancy or a hydride was checked.", "series": "XPS shifts: oxygen vacancies in amorphous In–Ga oxide (In:Ga = 1:5)", "cell": {"name": "cell 4, site 140", "atoms_with_no_defect": "In12 Ga60 O108", "side_Å": 13.06, "film's_density_g/cm³": 5.5}, "charge": "+2", "metals_about_the_vacant_site_in_the_perfect_film": "Ga4", "atoms_within_4_Å_of_the_defect_or_described_below,_by_their_numbers_in_this_cell,_xyz_in_Å": "the vacant site: 0.00 0.00 0.00; O 139: 1.90 0.56 0.59; Ga 66: 1.83 -0.98 -0.38; Ga 23: -0.94 -0.79 -1.91; O 164: -2.08 -0.91 -0.40; Ga 37: 0.83 1.81 1.38; O 117: 0.74 -1.62 -1.73; O 91: -0.42 0.87 -2.46; Ga 15: -2.32 -0.27 1.35; O 81: -0.22 2.72 0.17; O 140: -1.17 -1.32 2.37; O 131: 1.53 -2.46 0.73; O 154: -0.16 1.18 2.79; O 137: -2.28 1.54 1.38; Ga 48: -0.34 2.58 -1.66; Ga 29: 0.32 -2.35 2.14; O 74: 3.45 -0.60 -1.16", "about_this_form": ["The film doesn't go back once this defect is undone, so its changes include a lasting rearrangement."], "atoms": [{"line": "O 1s of atom 117", "is": "the most changed O within 4 Å", "neighbours_(and_how_many_O_each_metal_has)": "Ga at 1.85 Å (4 O), Ga at 1.88 Å (4 O), Ga at 1.97 Å (4 O)", "from_the_defect_Å": 2.48, "in_the_perfect_film": "Ga at 1.88 Å (4 O), Ga at 1.92 Å (5 O), Ga at 1.92 Å (5 O)", "moved_from_there_Å": 0.17, "initial-state_shift_in_r²SCAN_eV": 0.73, "of_which_the_change_from_the_perfect_film_eV": 0.81, "shift_with_the_hole_eV": {"r²SCAN": 0.8, "LAK": 0.82, "HSE06": 0.83}}, {"line": "Ga 2p of atom 66", "is": "the most changed metal within 4 Å", "neighbours": "O at 1.82, 1.84, 1.85 and 1.87 Å; nearest metal In at 3.11 Å", "from_the_defect_Å": 2.11, "in_the_perfect_film": "O at 1.90, 1.92, 1.92, 1.93 and 1.93 Å; nearest metal Ga at 2.90 Å", "moved_from_there_Å": 0.22, "initial-state_shift_in_r²SCAN_eV": 0.56, "of_which_the_change_from_the_perfect_film_eV": 0.65, "shift_with_the_hole_eV": {"r²SCAN": 0.59, "LAK": 0.59, "HSE06": 0.61}}], "other_atoms_within_4_Å": {"columns": "the atom (and its neighbours), its distance from the defect in Å, its initial-state shift in r²SCAN, and the change in that from the perfect film, in eV", "rows": ["O 139 (InGa2) 2.07 0.45 0.74", "Ga 23 (4 O, was 5 O) 2.27 0.52 0.46", "O 164 (Ga3) 2.31 0.88 0.74", "Ga 37 (4 O, was 5 O) 2.42 -0.02 0.04", "O 91 (Ga3) 2.64 0.66 0.33", "Ga 15 (4 O) 2.70 0.05 0.10", "O 81 (Ga3) 2.73 0.34 0.16", "O 140 (InGa2) 2.95 0.29 0.02", "O 131 (Ga3) 2.99 0.87 0.34", "O 154 (Ga3) 3.04 -0.13 -0.29", "O 137 (InGa2) 3.08 -0.39 -0.04", "Ga 48 (4 O) 3.08 -0.22 -0.01", "Ga 29 (4 O) 3.19 0.52 0.10", "O 74 (InGa2) 3.69 0.63 0.50"]}, "initial-state_shifts_in_r²SCAN_of_the_cell's_107_O": {"mean_change_from_the_perfect_film_of_the_10_within_4_Å_eV": 0.33, "greatest_eV": {"here": 1.0, "at_the_same_sites_in_the_perfect_film": 1.01}, "number_over_+0.8_eV": {"here": 6, "at_the_same_sites_in_the_perfect_film": 3}}, "rough_addition_to_the_shifts_beside_the_defect_if_it_were_alone,_with_no_background_or_free_carriers,_as_a_point_charge_in_the_film's_calculated_static_permittivity_eV": 0.43, "mean_seconds_for_one_hole_on_16_vCPUs,_with_the_last_two_starting_from_r²SCAN's_orbitals": {"the start in PBEsol": 334, "r²SCAN": 584, "LAK": 664, "HSE06": 3674}, "run_times": ["r²SCAN ground state, with core levels and field gradients, in VASP, 2 runs (179 to 180 atoms): 686 to 793 s each on 16 vCPUs (AMD EPYC, Intel Xeon).", "single points with a core hole in r²SCAN, then LAK, then HSE06, in VASP, 2 runs (179 atoms): 4,943 to 5,572 s each on 16 vCPUs (AMD EPYC).", "LAK ground state, with core levels and field gradients, in VASP (179 atoms): 754 s on 16 vCPUs (AMD EPYC).", "HSE06 ground state, with core levels and field gradients, in VASP (179 atoms): 3,368 s on 16 vCPUs (AMD EPYC)."]}